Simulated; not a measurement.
{"formula": "YRhInAl4", "space_group": "P4/mmm", "property": "relaxed structure and formation energy", "method": {"name": "r²SCAN", "program": "dft", "known_error": "On alloys and other crystals with few anions or none in our tests, it missed measured formation enthalpies by 0.05 eV per atom and volumes by 1.5% on average. Its competing phases and elements may have used any of our builds. Put on one zero, their energies agreed within 0.13 meV per atom in nine of ten, but about one magnetic run in fifty ended in another state."}, "notes": ["A learned potential took the relaxation's first steps, and DFT finished it. No distortion of lower symmetry was looked for, except any that an order of spins or orbitals brings, so the crystal may be unstable against one.", "The hull is built from a list of measured and predicted phases of these elements, in the same method. Most of those were relaxed by a learned potential and then loosely by DFT, which in a few left the potential's cell as it was.", "In our tests the cohesive energies of 22 transition metals missed by 0.4 eV per atom on average, and a compound carries its elements' errors in proportion.", "The states at the Fermi level are averaged over about 0.1 eV.", "Our list of phases has no other structure of this formula, so none was compared."], "values": {"formation_energy_eV_per_atom": -0.651, "energy_above_hull_meV_per_atom": 51, "cohesive_energy_eV_per_atom": 4.41, "band_gap_eV": 0.0, "states_at_fermi_level_per_eV_per_atom": 0.25, "unenhanced_sommerfeld_coefficient_mJ_per_K2_per_mol_of_atoms": 0.59, "density_g_per_cm3": 5.22, "volume_Å3_per_atom": 18.83, "magnetic_order": "none", "dimensions_of_bonding": 3, "is_polar": false, "nearest_neighbours_Å": {"Rh–Al": 2.54, "In–Al": 3.07, "Y–Al": 3.07}, "neighbours": {"Y": "8 Al at 3.07 Å and 4 In at 3.07 Å", "Rh": "8 Al at 2.54 Å [cube]", "In": "8 Al at 3.07 Å and 4 Y at 3.07 Å [cuboctahedron]", "Al": "2 Rh at 2.54 Å, 5 Al (1 at 2.64 and 4 at 3.07 Å), 2 Y at 3.07 Å and 2 In at 3.07 Å"}, "shortest_distances_of_other_pairs_Å": {"Y–Rh": 3.49}, "lowest_mixture_of_other_formulas": [{"formula": "Y2Rh3Al9", "space_group": "Cmcm", "share_of_atoms": 0.4, "formation_energy_eV_per_atom": -0.894, "structure_is_from": "the Materials Project"}, {"formula": "YRh2Al10", "space_group": "Cmcm", "share_of_atoms": 0.371, "formation_energy_eV_per_atom": -0.609, "structure_is_from": "Alexandria"}, {"formula": "YIn3", "space_group": "Pm-3m", "share_of_atoms": 0.191, "formation_energy_eV_per_atom": -0.528, "structure_is_from": "the Materials Project"}, {"formula": "YAl3", "space_group": "P6_3/mmc", "share_of_atoms": 0.038, "formation_energy_eV_per_atom": -0.468, "structure_is_from": "the Materials Project"}], "energy_above_that_mixture_meV_per_atom": 51}, "structure": {"cell": {"a": 4.346, "c": 6.979}, "sites": [["Y", "1a", 0, 0, 0], ["Rh", "1b", 0, 0, 0.5], ["In", "1c", 0.5, 0.5, 0], ["Al", "4i", 0, 0.5, 0.3109]], "relaxed_in": "r²SCAN", "before_relaxation": {"source": "a calculated one from the Open Quantum Materials Database", "space_group": "P4/mmm", "cell": {"a": 4.361, "c": 7.016}, "sites": [["Y", "1a", 0, 0, 0], ["Rh", "1b", 0, 0, 0.5], ["In", "1c", 0.5, 0.5, 0], ["Al", "4i", 0, 0.5, 0.3103]]}}, "notes_on_the_results": {"notes": ["The formation energy is relative to hcp Y (ferromagnetic in r²SCAN, unlike the real metal; the moments lower that metal by about 40 meV per Y atom), fcc Rh, tetragonal In and fcc Al.", "No lower state came from starting with parallel or opposed spins."]}, "run_times": {"relaxation_and_ground_state": ["The learned potential PET-MAD, first guess at the structure, which DFT may not use (7 atoms): 9 s on 4 vCPUs (AMD EPYC).", "r²SCAN single point, 9 runs: from 7 s (7 atoms, 256 k-points, light settings) to 22 s (14 atoms, 128 k-points, spin-polarised, light settings) on 4 vCPUs (Intel Xeon), summing to 2.1 min.", "r²SCAN relaxation (7 atoms, 294 k-points, 5 steps): 13 s on 4 vCPUs (Intel Xeon).", "r²SCAN relaxation (7 atoms, 640 k-points, 4 steps): 5 s on 16 vCPUs (Intel Xeon).", "r²SCAN single point with band energies (7 atoms, 384 k-points, bands at 160 k-points): 17 s on 4 vCPUs (Intel Xeon).", "Together these used 12 vCPU-minutes."]}}